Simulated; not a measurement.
{"formula": "Ti5WAl4", "space_group": "P4/mmm", "property": "Bader charges", "method": {"name": "r²SCAN, with Bader's analysis of the density", "program": "our DFT code", "known_error": "In our tests on over 100 crystals, our DFT code's and VASP's mean charges of an element differed by 0.01 e in the median, and by about 0.3 e at most, in perchlorates, where our DFT code's match a calculation with all the electrons."}, "notes": ["Sites are numbered by element in the order of the structure's list, and are given only where an element's atoms differ by 0.05 e or more.", "A Bader charge is not an oxidation state: in a salt it's usually smaller, and in an alloy it also counts how the atoms share the space.", "Our own script averages the atoms' charges, and gives any maximum of the density on a bond between two like atoms of a non-metal or metalloid to those atoms.", "Electrons between the atoms, as in an electride, count as an atom's unless the density has a maximum there.", "The values leave out spin–orbit coupling.", "The remaining notes are on the crystal's structure and ground state.", "r²SCAN can give a metal moments that are too large, or that the real one lacks, and can choose the wrong order."], "caution": "The crystal's structure or ground state is in some doubt; see the notes after the results.", "values": {"mean_charges_e": {"Ti": 0.89, "W": -1.57, "Al": -0.72}, "charges_of_unlike_sites_e": {"Ti1": 0.75, "Ti2": 0.75, "Ti3": 1.1, "Al1": -0.77, "Al2": -0.68}, "mean_basin_volumes_Å3": {"Ti": 12.3, "W": 23.7, "Al": 18.9}}, "structure": {"cell": {"a": 3.287, "c": 14.894}, "sites": [["Ti", "1a", 0, 0, 0], ["Ti", "2g", 0, 0, 0.198], ["Ti", "2g", 0, 0, 0.4031], ["W", "1d", 0.5, 0.5, 0.5], ["Al", "2h", 0.5, 0.5, 0.0978], ["Al", "2h", 0.5, 0.5, 0.3014]], "relaxed_in": "r²SCAN", "starting_structure": "a calculated one from the Alexandria database"}, "ground_state": {"method": "r²SCAN", "program": "our DFT code", "energy_above_hull_meV_per_atom": 67, "magnetic_order": "antiferromagnetic", "kind_of_order_is_decided_in_this_method": false}, "notes_on_the_results": {"notes": ["The remaining notes are on the crystal's structure and ground state.", "The magnetic order is undecided, since the lowest states are too close to rank with confidence."]}, "run_times": {"this_property": ["Our DFT code, r²SCAN single point with Bader charges (20 atoms, 288 k-points, spin-polarised): 71 s on 16 vCPUs (AMD EPYC)."]}}